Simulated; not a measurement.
{"formula": "CsAg2SbCl6", "space_group": "R3", "property": "refractive index and optical absorption", "method": {"name": "r²SCAN+rVV10 by independent particles, moved to HSE06's gap, without excitons, local fields, phonons or spin–orbit coupling", "program": "dft", "known_error": "In our tests on 54 crystals with direct gaps over 1.2 eV, it missed the refractive index measured below the gap by 3% on average, while Abbe numbers were about a quarter too high, and absorption near the edge was often only half the measured."}, "notes": ["If p, d or f levels of Sb form a band edge, spin–orbit coupling mixes them, which can brighten a weak or forbidden transition, though not one that parity forbids.", "The onsets share the error of HSE06's gap. In our tests on 80 compounds of Cu or Ag, HSE06 missed the measured gap by 0.35 eV on average, and was usually too narrow.", "Coordinates of k are in the reciprocal axes of the conventional cell.", "The remaining notes are on the crystal's structure and ground state.", "r²SCAN+rVV10 puts Cu's and Ag's filled d levels too high, so such a compound's gap is typically 1 to 2 eV too narrow, and can close.", "With spin–orbit coupling a gap in r²SCAN+rVV10 is usually too narrow, so it needn't be nearer the real one than the gap without."], "caution": "Some of these results are doubtful; see the notes after them.", "structure": {"cell": {"a": 7.142, "c": 19.058}, "sites": [["Cs", "3a", 0, 0, 0], ["Ag", "3a", 0, 0, 0.2088], ["Ag", "3a", 0, 0, 0.7458], ["Sb", "3a", 0, 0, 0.5496], ["Cl", "9b", 0.0078, 0.3474, 0.4779], ["Cl", "9b", 0.1368, 0.7876, 0.3024]], "relaxed_in": "r²SCAN+rVV10", "starting_structure": "a calculated one from the Alexandria database"}, "values": {"refractive_index_at_long_wavelengths": 1.96, "electronic_permittivity": 3.86, "refractive_index_at_589_nm": 2.03, "refractive_index_at_589_nm_by_polarisation": {"across c": 2.04, "along c": 2.01}, "birefringence_at_long_wavelengths": 0.025, "birefringence_at_589_nm": 0.033, "abbe_number": 19, "onset_of_direct_absorption_at_1_per_μm_eV": 4.03, "onset_above_band_gap_eV": 0.12, "onset_of_direct_absorption_at_10_per_μm_eV": 4.25, "direct_absorption_at_589_nm_per_μm": 0, "efficiency_of_an_ideal_solar_cell_0.5_μm_thick_by_direct_absorption_percent": 0.0}, "ground_state": {"method": "r²SCAN+rVV10", "program": "dft", "energy_above_hull_meV_per_atom": 57, "magnetic_order": "none"}, "notes_on_the_results": {"notes": ["Every transition is moved up by 0.98 eV, which makes the least direct gap 3.96 eV, as in HSE06. The band gap in HSE06 is 3.92 eV, and without phonons nothing is absorbed between the two.", "The transition across r²SCAN+rVV10's least direct gap, at a point near k = (0, 0, 0.33), is weak: its Kane energy 2|p|²/m is 0.10 eV, as a mean over polarisations (0.15 across c and 0.00 along c). The first transition at that point whose mean Kane energy is 1 eV or more lies 1.28 eV higher.", "The polarisations' onsets lie close together: their spread, from where one reaches 1 per μm to where all do, is 0.05 eV.", "Up to 11 eV, the mean ε₂, smoothed by 0.1 eV, has peaks of 3.9 at 4.7 eV, 4.6 at 7.1 eV, 3.4 at 9.0 eV and 3.5 at 10.1 eV.", "Spin–orbit coupling, which is left out, narrows the least direct gap by 0.21 eV, and may move the onsets by as much."]}, "run_times": {"this_property": ["HSE06 single point with band energies (10 atoms, 50 k-points, bands at 3 k-points): 38 s on 16 vCPUs (Intel Xeon).", "r²SCAN+rVV10 single point with independent-particle optics (10 atoms, 4×4×4 k-mesh, 103 bands, k·p interpolation between the k-points): 46 s on 4 vCPUs (Intel Xeon).", "r²SCAN+rVV10 single point with independent-particle optics (10 atoms, 4×4×4 k-mesh, 1 k-point for the optics, 22 empty bands): 57 s on 4 vCPUs (Intel Xeon).", "Together these used 17 vCPU-minutes."]}}